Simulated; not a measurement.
{"formula": "SrPt2SnSb", "space_group": "P2_1/m", "property": "orbital make-up of the electronic states", "method": {"name": "r²SCAN, with Löwdin's projections of the states", "program": "our DFT code", "known_error": "In our tests on 61 crystals, our DFT code and VASP agreed within 0.05 eV on a centre and 1 point on a share nine times in ten, but another choice of orbitals often changes a share by 10 to 60% of itself, and typically moves a centre by 0.1 eV, or by 0.3 for an early metal's d and 0.7 for a metal's p."}, "notes": ["Our DFT code projects the states on free atoms' orbitals, made orthogonal by Löwdin's method, and our own script averages over energy, so counts and shares are approximate.", "A shell's centre is the mean energy of the middle 80% of its filled states, over all its element's atoms, and its marks are the means around their 10% and 90% points. Its count includes its share of the bonds, so a formally empty shell has one too.", "Energies are from the Fermi level, and states are counted down to −12 eV, or −17 for Sn 5s, Sn 5p, Sb 5s and Sb 5p. A shell may have gaps between its marks, so its centre is a mean and needn't be a level. Weight in a distant band can pull a mark far out, and the centre too.", "Densities of states are of both spins, and are converged to about 5%, except beside narrow peaks and in dips. Those at the Fermi level are averaged over about 0.1 eV, so beside a steep edge they take in its tail.", "The rest of the states lies in shells that aren't named, such as most elements' outer s, or in no orbital, as between the atoms. Most metals' empty p shells aren't projected on, so their neighbours' counts and shares take in part of that weight.", "The empty d shell of Sr is projected on for the shares, and not for the counts.", "The d shell of Sr is wide enough to take in part of the neighbours' states, so its weight at the Fermi level can be too high.", "These states are calculated without spin–orbit coupling, which would split Pt 5d, Sb 5p and Sn 5p."], "values": {"filled_shells": {"Pt 5d": {"electrons_per_atom": 9.2, "centre_eV": -3.55, "lower_mark_eV": -5.2, "upper_mark_eV": -1.9}, "Sn 5s": {"electrons_per_atom": 1.5, "centre_eV": -7.85, "lower_mark_eV": -9.5, "upper_mark_eV": -2.2}, "Sn 5p": {"electrons_per_atom": 2.9, "centre_eV": -3.38, "lower_mark_eV": -5.7, "upper_mark_eV": -0.6}, "Sb 5s": {"electrons_per_atom": 1.7, "centre_eV": -9.87, "lower_mark_eV": -11.9, "upper_mark_eV": -2.9}, "Sb 5p": {"electrons_per_atom": 3.6, "centre_eV": -3.88, "lower_mark_eV": -6.8, "upper_mark_eV": -0.8}}, "states_at_the_fermi_level_per_eV_per_atom": 0.41, "mean_states_per_eV_per_atom_in_ranges_from_the_fermi_level": {"−1.5 to 0 eV": 0.44, "−0.3 to 0 eV": 0.35, "0 to 0.3 eV": 0.48, "0 to 1.5 eV": 0.4}, "shares_at_the_fermi_level_percent": {"Pt 5d": 27, "Sn 5p": 25, "Sb 5p": 16, "Sr 4d": 15, "Sb 5s": 4, "Sn 5s": 3, "the rest": 10}, "states_at_the_fermi_level_per_eV_per_atom_of_its_element": {"Sr 4d": 0.3, "Pt 5d": 0.28, "Sn 5s": 0.055, "Sn 5p": 0.52, "Sb 5s": 0.078, "Sb 5p": 0.34}}, "structure": {"cell": {"a": 4.896, "b": 4.732, "c": 10.126, "beta": 93.18}, "sites": [["Sr", "2e", 0.2406, 0.25, 0.2482], ["Pt", "2e", 0.2677, 0.25, 0.6219], ["Pt", "2e", 0.819, 0.25, 0.0024], ["Sn", "2e", 0.3043, 0.25, 0.888], ["Sb", "2e", 0.7542, 0.25, 0.5035]], "relaxed_in": "r²SCAN", "starting_structure": "a calculated one from the Open Quantum Materials Database"}, "ground_state": {"method": "r²SCAN", "program": "our DFT code", "energy_above_hull_meV_per_atom": 46, "magnetic_order": "none"}, "notes_on_the_results": {"notes": ["Within 1.5 eV of the Fermi level the density of states, per eV and atom and averaged over about 0.1 eV, is highest (0.59) at the lower end of that range. Within 1.5 eV of the Fermi level it is lowest (0.29) at +1.30 eV."]}, "run_times": {"this_property": ["Our DFT code, r²SCAN single point with density of states, 2 runs (10 atoms, 224 k-points, 1,372-point k-mesh for the density of states): 39 to 46 s each on 16 vCPUs (AMD EPYC).", "Of these, the runs added for the analysis of the shells (methods run: r²SCAN) used 10 vCPU-minutes.", "Of these, the runs added for the analysis of the Fermi level (methods run: r²SCAN) used 12 vCPU-minutes.", "A calculation may also rest on runs that weren't added for it."]}}